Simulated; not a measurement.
{"formula": "Pd3PtB", "space_group": "Immm", "property": "optical response and colour of a metal", "method": {"name": "r²SCAN", "program": "dft", "known_error": "In our tests on 21 metals, its reflectance near 633 nm missed the measured one by 4 percentage points in the median, but by 19 to 28 in copper, TiN and AuAl₂, and in an earlier test by 38 in VN."}, "notes": ["The spectrum is that of independent particles, without local fields or spin–orbit coupling. The free electrons' damping isn't calculated, but taken as 0.1 eV. The transitions between bands are smeared by 0.1 eV, and their lifetimes, which would smooth peaks and dips, are left out.", "A reflectance is a flat surface's at normal incidence, and the colour is that of its mirror reflection in daylight. They and ε are means over polarisations. The film is free-standing and has that mean ε, and the sunlight is AM1.5G. The sphere is far smaller than the wavelength, and a value for a range is a mean over photon energy.", "The lowest plasmon is taken as the first energy at which ε₁ rises through zero with an ε₂ under 2, or under 5 if that zero is sharp. The strongest peak of energy loss can lie far higher. Over 8 eV ε₁ often grazes zero, so the plasmon can be many eV wide, and another zero could have counted. Its energy hasn't been tested against measurement."], "structure": {"cell": {"a": 5.673, "b": 6.109, "c": 7.95}, "sites": [["Pd", "4e", 0.2509, 0, 0], ["Pd", "8l", 0, 0.2492, 0.2595], ["Pt", "4f", 0.2568, 0.5, 0], ["B", "4g", 0, 0.2532, 0]], "relaxed_in": "r²SCAN", "starting_structure": "a calculated one from the Alexandria database"}, "values": {"unscreened_plasma_energy_of_free_electrons_eV": 5.08, "least_unscreened_plasma_energy_over_polarisations_eV": 4.82, "polarisation_of_plasmon_and_onset": "along a", "lowest_plasmon_eV": 23.35, "interband_onset_eV": null, "reflectance_percent": {"450 nm": 51, "550 nm": 59, "633 nm": 63, "650 nm": 64}, "permittivity_at_633_nm": {"ε1": -8.9, "ε2": 17}, "interband_ε2": {"0.5 eV": 70, "0.75 eV": 52, "1 eV": 39, "1.25 eV": 32, "1.5 eV": 23, "2 eV": 16, "3 eV": 9.4, "5 eV": 6.4}, "plasmonic_quality_−ε1/ε2_at_633_nm": 0.52, "colour_CIELAB": {"L*": 81, "a*": 1, "b*": 8, "C*": 8}, "sunlight_absorbed_by_an_opaque_piece_percent": 35, "daylight_through_a_10_nm_film_percent": 29, "width_of_hyperbolic_range_eV": 0.0, "absorption_of_a_small_sphere_in_water_um2_per_um3": {"400 to 700 nm": 21, "700 to 1350 nm": 4.6}, "mean_interband_ε2_from_800_to_2500_nm": 41}, "ground_state": {"method": "r²SCAN", "program": "dft", "energy_above_hull_meV_per_atom": 0, "magnetic_order": "none"}, "notes_on_the_results": {"notes": ["The free electrons' plasma energy is 5.08 eV (5.5 along a, 4.9 along b and 4.8 along c). The plasmon is given for light polarised along a, where the crystal conducts best. That polarisation's ε₁ first rises through zero at 3.92 eV, but with an ε₂ of 6.3 that is too damped to count as a plasmon. The lowest zero that is sharp, or has little loss, is the plasmon at 23.35 eV.", "For light polarised along a, the ε₂ of the transitions between bands is already over 1 at 0.3 eV, the lowest energy that is looked at, so no onset is given. A clear window, in which it stays under 1 just above the plasmon, is looked for only where the plasmon lies under 5 eV.", "At 633 nm, depending on the polarisation, it reflects 67% along a, 60% along b and 64% along c, a contrast of 6 points by the unrounded values.", "The absorption of a small sphere of it in water has no strong, clear peak between 0.5 and 5 eV, but rises to 62 μm² per μm³ by 5 eV. The sphere's plasmon needs ε₁ near −3.5 and a small ε₂.", "From 3.93 eV to 7.91 eV, ε₁ is negative for one polarisation and positive for another. But to count as hyperbolic it has to be larger in size than ε₂ in both, and no such range is 0.05 eV wide. Within that stretch it comes nearest at 7.47 eV, where ε is 0.78 + 4.4i along a, 0.15 + 3.9i along b and −0.61 + 3.4i along c."]}, "run_times": {"this_property": ["r²SCAN single point with independent-particle optics (10 atoms, 8×8×8 k-mesh, 160 bands, k·p interpolation between the k-points): 3.4 min on 4 vCPUs (AMD EPYC)."]}}